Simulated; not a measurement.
{"subject": "Diffusion of one Ga adatom on bare InAs(110)", "series": ["Adatoms on bare InAs(110), in which the adatom changes", "Ga adatoms on bare faces of compounds and semiconductors, in which the substrate changes"], "substrate": "The cell has In₃₀As₃₀ and one adatom, in 12.90 × 12.16 Å at 90°, and is 24.6 Å high. The slab was cut from the bulk crystal, with 5 atomic layers and a bare, relaxed back. The lowest 2 are held. Its lattice constants are r²SCAN+rVV10's. The clean slab was relaxed in each semilocal method, also from one random shake, which found nothing lower by over 0.02 eV.", "method": {"r²SCAN+rVV10": "Plane-wave PAW in the DFT code, with a cutoff of 450 eV (the middle of a smooth one), 2 × 2 k-points shifted off Γ, Gaussian smearing of 0.01 eV extrapolated to zero, and a dipole correction. Spin is collinear, with a free moment. Each site and saddle is converged to 0.03 eV/Å on DFT's own forces, and each saddle's DFT curvature along its path is negative or nearly zero, unless a doubt says otherwise. Forces had an SCF tolerance of 1e-6 eV an atom, which is looser than the default. Each energy had the default, and the program's search for lower electronic states.", "rev-vdW-DF2": "Converged in the same way in the same cell, with a cutoff of 420 eV. r²SCAN+rVV10's points didn't give its barriers, so it had a search of its own, from those paths.", "PBEsol": "Converged in the same way in the same cell, with a cutoff of 420 eV. r²SCAN+rVV10's points didn't give its barriers, so it had a search of its own, from those paths.", "HSE06+D3(BJ)": "Single points on r²SCAN+rVV10's structures, at 420 eV, with the search for lower electronic states. D3 has its published weights, under which its coefficients can jump along a path, so the barriers are HSE06's without it. Only each route's highest saddle was repeated.", "search": "The learned potential PET-MAD-S v1.6.0, corrected to this case's 98 r²SCAN+rVV10 points, proposed the structures. From 16 unlike places it found 3 sites and traced 3 paths between sites. Exchange with the surface's atoms isn't covered. Every energy here is DFT's, but which sites a saddle joins, and the stability of each point in other directions, rest on that corrected potential. One more round let routes stop at minima beneath the surface that lie above the lowest site, and gave no clearly lower route on the corrected potential.", "left_out": "The energies have no zero-point or thermal part, and no spin–orbit coupling. The cell is neutral, and the surface has no defects but those named."}, "known_errors": ["Against 87 measured barriers on flat faces, mostly of metals, r²SCAN+rVV10's median error is 26% (0.08 eV), more often too high than too low, which misses our mark of 20%. Between cases that share an adatom or a substrate and differ by over 0.1 eV, it has the right order in 169 of 186 pairs, with a mean error of 47% of the mean difference. The measurements have errors too, and those of different laboratories sometimes differ severalfold. Only 9 of them aren't on metals (Ge(001), Si(001), TiO2(110), graphene), and there the median error is 31% (0.09 eV), or 26% in PBEsol.", "Against 26 measured adsorption energies of metal atoms, nearly all on metals, r²SCAN+rVV10's median error is 26% (0.53 eV; always guessing the measured median gives 15%), and it binds too strongly in 21. That misses our mark of 10%.", "A harder search from other starts, begun on another potential, was made for 19 random cases of this sort (4 slower ones, on the less symmetric faces above all, had not ended, and may do worse). It changed 1 of 18 barriers by over 0.03 eV (+0.12 eV), and 3 more had a value in only one of the searches. Rearranged structures are only met by chance, and it met one over 0.1 eV below the usual search's lowest in 4 of those cases. In one its lowest site was 0.1 eV (3%) lower.", "Thicker or wider slabs of this sort weren't tried with an adatom."], "meanings": "An adsorption energy is from the clean slab and the free atom, and is negative where the atom binds. A barrier for hopping is the highest saddle on the lowest route that was found from the adatom's lowest site to a copy of it, less that site's energy. A structure counts as rearranged, and not as a site, if an atom of the slab has left its place, or if the adatom lies over 2 Å below where it would touch the slab from above (by covalent radii).", "energies_eV": {"barrier for hopping, in the easiest direction": {"r²SCAN+rVV10": 0.212, "rev-vdW-DF2": 0.204, "PBEsol": 0.375, "HSE06": 0.184}, "barrier for hopping, in any other direction": {"r²SCAN+rVV10": 0.468, "rev-vdW-DF2": 0.479, "PBEsol": 0.636, "HSE06": 0.43}, "adsorption energy": {"r²SCAN+rVV10": -2.023, "rev-vdW-DF2": -1.948, "PBEsol": -2.247, "HSE06+D3(BJ)": -2.005}}, "agreement_between_methods": ["The barrier for hopping spans 0.191 eV among these 4 methods, or 78% of their mean size.", "The adsorption energy spans 0.299 eV among these 4 methods, or 15% of their mean size.", "They agree on the sign of each energy that more than one of them gives."], "rates_per_second": {"about": "At 25, 100, 250 and 400 °C, for crossing one copy of that saddle from the site that its barrier counts from, by transition-state theory with no tunnelling or recrossing. Every method takes r²SCAN+rVV10's prefactors, which treat the adatom alone, on a held slab, as a quantum harmonic oscillator. The prefactors haven't been checked against measurements, and an error of 0.1 eV in a barrier changes a rate 49-fold at 25 °C and 5.6-fold at 400 °C.", "hopping, in the easiest direction": {"prefactor": "1.7e12, 1.7e12, 1.7e12, 1.7e12 (from vibrations of 1.4, 2.2 and 3.6 THz at the site, and 2.2 and 3.0 THz across the saddle)", "r²SCAN+rVV10": "4.5e8, 2.3e9, 1.6e10, 4.4e10", "rev-vdW-DF2": "6.1e8, 3.0e9, 1.9e10, 5.1e10", "PBEsol": "7.9e5, 1.5e7, 4.2e8, 2.7e9", "HSE06": "1.3e9, 5.6e9, 2.9e10, 7.2e10", "fastest_over_slowest": "1.7e3, 3.8e2, 69, 27"}, "hopping, in any other direction": {"prefactor": "1.8e12, 1.8e12, 1.8e12, 1.8e12 (from vibrations of 1.4, 2.2 and 3.6 THz at the site, and 2.1 and 3.0 THz across the saddle)", "r²SCAN+rVV10": "2.2e4, 8.4e5, 5.5e7, 5.5e8", "rev-vdW-DF2": "1.4e4, 6.0e5, 4.3e7, 4.6e8", "PBEsol": "3.1e1, 4.5e3, 1.3e6, 3.1e7", "HSE06": "9.5e4, 2.8e6, 1.3e8, 1.1e9", "fastest_over_slowest": "3.0e3, 6.1e2, 96, 35"}}, "routes_in_r²SCAN+rVV10": {"barrier for hopping, in the easiest direction": "The route runs along the [1-10] chains. On the corrected potential the route has 2 moves, of 2.3 and 2.3 Å, and advances by (4.3, 0.0) Å.", "barrier for hopping, in any other direction": "The route runs across the [1-10] chains. On the corrected potential the route has 2 moves, of 4.3 and 2.3 Å, and advances by (0.0, 6.1) Å."}, "sites_and_saddles_in_r²SCAN+rVV10": {"lowest site": {"nearest_neighbours_A": "2 As at 2.81, 1 In at 2.85", "height_over_the_clean_slab's_outermost_atom_A": 0.66, "most_displaced_atom_of_the_slab": "In, by 0.52 Å", "adatom's_Bader_charge_e": 0.35, "adatom's_Hirshfeld_moment_muB": 0.19, "cell's_moment_muB": 1.0, "highest_filled_and_lowest_empty_level_at_the_sampled_k_points_from_the_vacuum_eV": {"r²SCAN+rVV10": [-4.23, -3.83], "HSE06+D3(BJ)": [-4.2, -3.66]}, "atoms_around_the_adatom_A": "Ga 0.00 0.00 0.00; As 2.05 -1.78 -0.71; As -2.05 -1.78 -0.71; In 0.00 2.68 -0.96; As 0.00 1.07 -3.12; In 0.00 -3.20 -1.46; In -2.12 -0.49 -3.08; In 2.12 -0.49 -3.08"}, "saddle of the hop in the easiest direction": {"energy_over_the_lowest_site_eV": 0.212, "nearest_neighbours_A": "1 As at 2.72, 1 In at 2.95", "height_over_the_clean_slab's_outermost_atom_A": 1.23, "most_displaced_atom_of_the_slab": "In, by 0.56 Å", "adatom's_Bader_charge_e": 0.31, "adatom's_Hirshfeld_moment_muB": 0.37, "cell's_moment_muB": 1.0, "highest_filled_and_lowest_empty_level_at_the_sampled_k_points_from_the_vacuum_eV": {"r²SCAN+rVV10": [-4.41, -3.75], "HSE06+D3(BJ)": [-4.43, -3.57]}, "adatom's_rough_share_of_the_motion_along_the_path": 0.93, "atoms_around_the_adatom_A": "Ga 0.00 0.00 0.00; As 0.86 -2.18 -1.39; In -1.17 2.20 -1.57; In 0.88 -0.85 -3.72; As -1.25 0.67 -3.72; As 0.93 3.82 -1.18"}, "saddle of the hop in another direction": {"energy_over_the_lowest_site_eV": 0.468, "nearest_neighbours_A": "2 As at 2.74, 1 In at 3.14", "height_over_the_clean_slab's_outermost_atom_A": 1.39, "most_displaced_atom_of_the_slab": "In, by 0.67 Å", "adatom's_Bader_charge_e": 0.46, "adatom's_Hirshfeld_moment_muB": 0.05, "cell's_moment_muB": 1.0, "highest_filled_and_lowest_empty_level_at_the_sampled_k_points_from_the_vacuum_eV": {"r²SCAN+rVV10": [-4.3, -3.71], "HSE06+D3(BJ)": [-4.29, -3.49]}, "adatom's_rough_share_of_the_motion_along_the_path": 0.89, "atoms_around_the_adatom_A": "Ga 0.00 0.00 0.00; As -2.11 -0.96 -1.46; As 2.12 -0.96 -1.46; In 0.00 -2.66 -1.65; As 0.00 1.93 -3.79; In -2.13 0.37 -3.74; In 2.13 0.37 -3.74"}, "other site 1": {"energy_over_the_lowest_site_eV": 0.029, "nearest_neighbours_A": "1 As at 2.75, 2 In at 3.06, 1 In at 3.41", "height_over_the_clean_slab's_outermost_atom_A": 0.61, "most_displaced_atom_of_the_slab": "In, by 0.32 Å", "adatom's_Bader_charge_e": 0.25, "adatom's_Hirshfeld_moment_muB": 0.29, "cell's_moment_muB": 1.0, "highest_filled_and_lowest_empty_level_at_the_sampled_k_points_from_the_vacuum_eV": {"r²SCAN+rVV10": [-4.68, -4.05]}, "atoms_around_the_adatom_A": "Ga 0.00 0.00 0.00; As 0.00 -2.64 -0.75; In -2.08 1.96 -1.08; In 2.09 1.96 -1.08; In 0.00 -1.36 -3.13; As 0.00 3.50 -0.61; As -2.13 0.19 -3.05; As 2.14 0.18 -3.05"}}, "in_the_other_searches": {"rev-vdW-DF2": {"lowest site": {"nearest_neighbours_A": "2 As at 2.83, 1 In at 2.89", "size_of_the_adatom's_moment_muB": 0.17}, "saddle of the easiest hop": {"nearest_neighbours_A": "1 As at 2.77, 1 In at 2.99", "size_of_the_adatom's_moment_muB": 0.31}}, "PBEsol": {"lowest site": {"nearest_neighbours_A": "2 As at 2.76, 1 In at 2.81", "size_of_the_adatom's_moment_muB": 0.15}, "saddle of the easiest hop": {"nearest_neighbours_A": "1 As at 2.68, 1 In at 2.90", "size_of_the_adatom's_moment_muB": 0.26}}}, "clean_surface": {"band_edges_on_a_Γ_centred_2x2_mesh_from_the_vacuum_eV": {"r²SCAN+rVV10": [-5.1, -4.14], "HSE06+D3(BJ)": [-5.23, -3.97]}, "the_same_at_the_k_points_of_the_adatom's_runs,_which_can_miss_the_edges": {"r²SCAN+rVV10": [-5.4, -3.71], "HSE06+D3(BJ)": [-5.54, -3.54]}}, "free_atom": {"moment_muB": {"r²SCAN+rVV10": 1.0, "rev-vdW-DF2": 1.0, "PBEsol": 1.0, "HSE06+D3(BJ)": 1.0}}, "run_times": ["r²SCAN+rVV10 relaxation of a clean slab (60 atoms): 108 s on 16 vCPUs (AMD EPYC).", "search for sites and paths on the learned potential PET-MAD-S v1.6.0 (61 atoms): 99 s on 8 vCPUs (AMD EPYC).", "r²SCAN+rVV10 single points that steer the search in the DFT code, 21 runs (61 atoms): 10 to 23 s each on one H100.", "search for sites and paths on the learned potential PET-MAD-S v1.6.0, corrected to the DFT points so far, 12 runs (61 atoms): 190 to 739 s each on 8 vCPUs (AMD EPYC, Intel Xeon).", "r²SCAN+rVV10 points that settle a minimum, and its search for lower states, in the DFT code, 2 runs (61 atoms): 48 to 56 s each on one H100.", "r²SCAN+rVV10 points that settle a saddle, and its search for lower states, in the DFT code, 6 runs (61 atoms): 39 to 100 s each on one H100.", "r²SCAN+rVV10 single point of a clean slab, with the search for lower states, in the DFT code (60 atoms): 151 s on 16 vCPUs (AMD EPYC).", "r²SCAN+rVV10 states of a free atom in the DFT code (1 atoms): 423 s on 8 vCPUs (Intel Xeon).", "r²SCAN+rVV10 single point of a clean slab, for its band edges, in the DFT code (60 atoms): 16 s on one H200.", "r²SCAN+rVV10 single points for the adatom's vibrations in the DFT code, 3 runs (61 atoms): 26 to 39 s each on one H100.", "rev-vdW-DF2 relaxation of a clean slab, 2 runs (60 atoms): 60 to 90 s each on 16 vCPUs (AMD EPYC).", "rev-vdW-DF2 single point of a clean slab, with the search for lower states, in the DFT code (60 atoms): 99 s on 16 vCPUs (AMD EPYC).", "rev-vdW-DF2 states of a free atom in the DFT code (1 atoms): 117 s on 8 vCPUs (AMD EPYC).", "rev-vdW-DF2 points that settle a saddle, and its search for lower states, in the DFT code, 6 runs (61 atoms): 36 to 74 s each on one H100.", "rev-vdW-DF2 points that settle a minimum, and its search for lower states, in the DFT code, 3 runs (61 atoms): 34 to 47 s each on one H100.", "rev-vdW-DF2 single points that steer the search in the DFT code, 10 runs (61 atoms): 13 to 19 s each on one H100.", "PBEsol relaxation of a clean slab, 2 runs (60 atoms): 11 to 75 s each on 16 vCPUs (AMD EPYC).", "PBEsol single point of a clean slab, with the search for lower states, in the DFT code (60 atoms): 97 s on 16 vCPUs (AMD EPYC).", "PBEsol states of a free atom in the DFT code (1 atoms): 41 s on 8 vCPUs (AMD EPYC).", "PBEsol points that settle a saddle, and its search for lower states, in the DFT code, 5 runs (61 atoms): 27 to 68 s each on one H100.", "PBEsol points that settle a minimum, and its search for lower states, in the DFT code, 2 runs (61 atoms): 35 to 37 s each on one H100.", "PBEsol single points that steer the search in the DFT code, 9 runs (61 atoms): 10 to 16 s each on one H100.", "HSE06+D3(BJ) single point of a clean slab, with the search for lower states, in the DFT code (60 atoms): 39 s on one H200.", "HSE06+D3(BJ) states of a free atom in the DFT code (1 atoms): 130 s on 8 vCPUs (Intel Xeon).", "HSE06+D3(BJ) single point of a clean slab, for its band edges, in the DFT code (60 atoms): 11 s on one H200.", "HSE06+D3(BJ) single points, with the search for lower states, in the DFT code (61 atoms): 104 s on one H100."]}